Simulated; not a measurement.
{"formula": "Ag2Ga3Sn", "space_group": "Cmcm", "property": "optical response and colour of a metal", "method": {"name": "r²SCAN", "program": "dft", "known_error": "In our tests on 21 metals, its reflectance near 633 nm missed the measured one by 4 percentage points in the median, but by 19 to 28 in copper, TiN and AuAl₂, and in an earlier test by 38 in VN."}, "notes": ["The spectrum is that of independent particles, without local fields or spin–orbit coupling. The free electrons' damping isn't calculated, but taken as 0.1 eV. The transitions between bands are smeared by 0.1 eV, and their lifetimes, which would smooth peaks and dips, are left out.", "A reflectance is a flat surface's at normal incidence, and the colour is that of its mirror reflection in daylight. They and ε are means over polarisations. The film is free-standing and has that mean ε, and the sunlight is AM1.5G. The sphere is far smaller than the wavelength, and a value for a range is a mean over photon energy.", "r²SCAN puts the filled d bands of Ag too high, so any transitions from them begin too low, in a true metal by some tenths of an eV.", "The lowest plasmon is taken as the first energy at which ε₁ rises through zero with an ε₂ under 2, or under 5 if that zero is sharp. The strongest peak of energy loss can lie far higher. Over 8 eV ε₁ often grazes zero, so the plasmon can be many eV wide, and another zero could have counted. Its energy hasn't been tested against measurement.", "The remaining notes are on the crystal's structure and ground state.", "r²SCAN puts grey tin, the reference for Sn, about 0.1 eV per atom too far below white tin, the metal (against the real difference in Mehl et al., arXiv:2010.07168). So a metal's formation energy can be about 0.1 eV too high for each Sn atom, as our fit to measured intermetallics also finds, with a wide scatter. That changes its energy above the hull only where elemental Sn is a competing phase."], "structure": {"cell": {"a": 9.282, "b": 8.902, "c": 5.595}, "sites": [["Ag", "8e", 0.2327, 0, 0], ["Ga", "4c", 0, 0.4772, 0.25], ["Ga", "8g", 0.1453, 0.7498, 0.25], ["Sn", "4c", 0, 0.1647, 0.25]], "relaxed_in": "r²SCAN", "starting_structure": "a calculated one from the Alexandria database"}, "values": {"unscreened_plasma_energy_of_free_electrons_eV": 6.12, "least_unscreened_plasma_energy_over_polarisations_eV": 5.29, "polarisation_of_plasmon_and_onset": "along c", "lowest_plasmon_eV": 12.68, "interband_onset_eV": null, "reflectance_percent": {"450 nm": 79, "550 nm": 81, "633 nm": 80, "650 nm": 80}, "permittivity_at_633_nm": {"ε1": -30, "ε2": 27}, "interband_ε2": {"0.5 eV": 172, "0.75 eV": 122, "1 eV": 84, "1.25 eV": 58, "1.5 eV": 40, "2 eV": 25, "3 eV": 9.5, "5 eV": 3.3}, "plasmonic_quality_−ε1/ε2_at_633_nm": 1.1, "colour_CIELAB": {"L*": 92, "a*": 0, "b*": 1, "C*": 2}, "sunlight_absorbed_by_an_opaque_piece_percent": 19, "daylight_through_a_10_nm_film_percent": 14, "width_of_hyperbolic_range_eV": 0.0, "absorption_of_a_small_sphere_in_water_um2_per_um3": {"400 to 700 nm": 8.0, "700 to 1350 nm": 1.7}, "mean_interband_ε2_from_800_to_2500_nm": 90}, "ground_state": {"method": "r²SCAN", "program": "dft", "energy_above_hull_meV_per_atom": 113, "magnetic_order": "none"}, "notes_on_the_results": {"notes": ["The free electrons' plasma energy is 6.12 eV (6.3 along a, 5.3 along b and 6.6 along c). The plasmon is given for light polarised along c, where the crystal conducts best. With the transitions between bands, the lowest plasmon lies at 12.68 eV, where that polarisation's ε₁ rises through zero and ε₂, with the free electrons' part, is 0.73.", "For light polarised along c, the ε₂ of the transitions between bands is already over 1 at 0.3 eV, the lowest energy that is looked at, so no onset is given. A clear window, in which it stays under 1 just above the plasmon, is looked for only where the plasmon lies under 5 eV.", "At 633 nm, depending on the polarisation, it reflects 79% along a, 81% along b and 81% along c, a contrast of 2 points.", "The absorption of a small sphere of it in water has no strong, clear peak between 0.5 and 5 eV, but rises to 130 μm² per μm³ by 5 eV. The sphere's plasmon needs ε₁ near −3.5 and a small ε₂."]}, "run_times": {"this_property": ["r²SCAN single point with independent-particle optics (12 atoms, 250 k-points, 161 bands, k·p interpolation between the k-points): 4.7 min on 4 vCPUs (Intel Xeon)."]}}